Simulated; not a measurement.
{"formula": "SmB6O8[B(OH)3](OH)5", "space_group": "P-1", "property": "orbital make-up of the electronic states", "method": {"name": "r²SCAN+rVV10, with Löwdin's projections of the states", "program": "our DFT code", "known_error": "In our tests on 61 crystals, our DFT code and VASP agreed within 0.05 eV on a centre and 1 point on a share nine times in ten, but another choice of orbitals often changes a share by 10 to 60% of itself, and typically moves a centre by 0.1 eV, or by 0.3 for an early metal's d and 0.7 for a metal's p."}, "notes": ["Our DFT code projects the states on free atoms' orbitals, made orthogonal by Löwdin's method, and our own script averages over energy, so counts and shares are approximate.", "A shell's centre is the mean energy of the middle 80% of its filled states, over all its element's atoms, and its marks are the means around their 10% and 90% points. Its count includes its share of the bonds, so a formally empty shell has one too.", "What a shell has below the lowest energy that is counted, as in the 2s bands of N, O and F, is left out, so its count can be short.", "Energies are from the valence-band top, and states are counted down to −12 eV. A shell may have gaps between its marks, so its centre is a mean and needn't be a level. Weight in a distant band can pull a mark far out, and the centre too.", "The shares of the highest filled and the lowest empty state are means over any states that are degenerate with them. Those within 0.3 eV can differ, since a flatter band nearby can outweigh that state.", "The rest of the states lies in shells that aren't named, such as most elements' outer s, or in no orbital, as between the atoms. At the lowest empty state it is so large that the named shells are a poor description. Most metals' empty p shells aren't projected on, so their neighbours' counts and shares take in part of that weight.", "The d shell of Sm is wide enough to take in part of the neighbours' states, so its weight in the filled states can be too high.", "The remaining notes are on the crystal's structure and ground state.", "Sm is calculated as trivalent, with its 4f electrons held in the core, so their moment and levels are left out. Its PAW file is pslibrary's, regenerated with an added f projector that was set by agreement with VASP.", "Sm's empty 4f level may really lie below the conduction band, and narrow the gap.", "The gap in r²SCAN+rVV10 is usually too narrow, unless a real 4f level lies inside it."], "values": {"filled_shells": {"Sm 5d": {"electrons_per_atom": 1.1, "centre_eV": -2.99, "lower_mark_eV": -6.2, "upper_mark_eV": -1.0}, "H 1s": {"electrons_per_atom": 0.4, "centre_eV": -6.57, "lower_mark_eV": -8.2, "upper_mark_eV": -3.4}, "B 2p": {"electrons_per_atom": 1.1, "centre_eV": -5.24, "lower_mark_eV": -7.7, "upper_mark_eV": -2.5}, "O 2p": {"electrons_per_atom": 4.9, "centre_eV": -3.25, "lower_mark_eV": -7.6, "upper_mark_eV": -0.7}}, "shares_within_0.3_eV_of_the_valence_band_top_percent": {"O 2p": 97, "Sm 5d": 1, "the rest": 1}, "shares_within_0.3_eV_of_the_conduction_band_bottom_percent": {"Sm 5d": 81, "O 2p": 7, "B 2p": 3, "H 1s": 2, "the rest": 6}, "shares_of_the_highest_filled_state_percent": {"O 2p": 98, "the rest": 1}, "shares_of_the_lowest_empty_state_percent": {"Sm 5d": 31, "H 1s": 21, "O 2p": 5, "B 2p": 2, "the rest": 41}}, "structure": {"cell": {"a": 6.792, "b": 7.124, "c": 12.28, "alpha": 92.61, "beta": 99.62, "gamma": 102.22}, "sites": [["Sm", "2i", 0.2106, 0.2401, 0.4544], ["H", "2i", 0.0427, 0.1639, 0.1348], ["H", "2i", 0.0348, 0.6083, 0.0842], ["H", "2i", 0.1297, 0.5662, 0.6447], ["H", "2i", 0.2025, 0.7405, 0.2244], ["H", "2i", 0.2741, 0.5105, 0.8746], ["H", "2i", 0.3938, 0.2356, 0.0875], ["H", "2i", 0.45, 0.1728, 0.9099], ["H", "2i", 0.4845, 0.9735, 0.6366], ["B", "2i", 0.0661, 0.8295, 0.3625], ["B", "2i", 0.1212, 0.0071, 0.7801], ["B", "2i", 0.2655, 0.7561, 0.5447], ["B", "2i", 0.2808, 0.6666, 0.0144], ["B", "2i", 0.3231, 0.2941, 0.7073], ["B", "2i", 0.3432, 0.6241, 0.3681], ["B", "2i", 0.4091, 0.4014, 0.225], ["O", "2i", 0.0443, 1.0005, 0.3055], ["O", "2i", 0.1005, 0.8993, 0.8667], ["O", "2i", 0.1217, 0.6923, 0.6191], ["O", "2i", 0.1261, 0.3042, 0.6392], ["O", "2i", 0.1659, 0.8932, 0.4771], ["O", "2i", 0.1878, 0.5276, 0.9301], ["O", "2i", 0.1752, 0.6935, 0.098], ["O", "2i", 0.2059, 0.7388, 0.3068], ["O", "2i", 0.2859, 0.5915, 0.4743], ["O", "2i", 0.3018, 0.1338, 0.7782], ["O", "2i", 0.302, 0.4333, 0.308], ["O", "2i", 0.3209, 0.2498, 0.1495], ["O", "2i", 0.4107, 0.4735, 0.7796], ["O", "2i", 0.4494, 0.2703, 0.6243], ["O", "2i", 0.4751, 0.8479, 0.5999], ["O", "2i", 0.4765, 0.7653, 0.0172]], "relaxed_in": "r²SCAN+rVV10", "starting_structure": "a calculated one from the Materials Project"}, "ground_state": {"method": "r²SCAN+rVV10", "program": "our DFT code", "energy_above_hull_meV_per_atom": 0, "magnetic_order_without_4f_moments": "none"}, "run_times": {"this_property": ["Our DFT code, r²SCAN+rVV10 single point with density of states (64 atoms, 48 k-points, 360-point k-mesh for the density of states): 3.0 min on 16 vCPUs (AMD EPYC)."]}}